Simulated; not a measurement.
{"formula": "PdGeS", "space_group": "Pca2_1", "property": "lattice thermal conductivity", "of": {"temperature_K": 300}, "method": {"name": "the phonons' Boltzmann equation with three-phonon, four-phonon and isotope scattering, and wave-like tunnelling between branches, on forces from r²SCAN", "program": "The DFT code, phono3py 4.13 and FourPhonon 1.3, with our own scripts for the force constants", "known_error": "In our test of r²SCAN near 300 K on 44 crystals that are bonded in three dimensions, it lay typically 13% above single crystals' measured values and 50% above polycrystals', and one in ten was off by a factor of 2."}, "notes": ["The conductivity is a mean over directions, for the perfect lattice as it is at 0 K, whether or not that survives to this temperature.", "The force constants were fitted to the forces in 118 randomly displaced supercells, with Born charges found by perturbation theory with r²SCAN.", "The strongest bonds set the cubic forces' share, which says little of a loosely held atom.", "The carriers' medians are weighted by the heat that each mode carries, and that of the free path needn't be the product of the other two. These medians follow whichever modes still carry the heat, so more scattering can raise them.", "Branches are counted from the lowest at each wavevector.", "The phonons' mesh has 729 wavevectors, and a listed mode's share of the heat is that of all its equivalent wavevectors together. The modes nearest Γ also stand for the longer waves that the mesh misses, so their shares, and those of the lowest frequencies, depend on the mesh.", "The grains' walls are taken to scatter every phonon. The values by axis within one grain include tunnelling.", "The crystal is taken as perfectly ordered, and any mixing of its elements on one kind of site, as in a solid solution, would usually lower the conductivity, and greatly if their masses differ widely.", "Wavevectors q are in the reciprocal axes of the conventional cell."], "caution": "The crystal's structure or ground state is in some doubt; see the notes after the results.", "values": {"conductivity_W_per_m_K": 17, "conductivity_by_axis_W_per_m_K": {"a": 18, "b": 15, "c": 20}, "isotopically_pure_conductivity_W_per_m_K": 18, "conductivity_in_100_nm_grains_W_per_m_K": 8.2, "conductivity_by_axis_within_one_100_nm_grain_W_per_m_K": {"a": 8.4, "b": 6.7, "c": 9.4}, "frequency_below_which_heat_is_carried_in_100_nm_grains_cm-1": {"50%": 81, "90%": 135}, "percent_of_heat_by_the_lowest_three_branches_in_100_nm_grains": 71, "lattice_thermal_diffusivity_mm2_per_s": 8.0, "isochoric_heat_capacity_MJ_per_m3_K": 2.18, "heat_carriers": {"median_free_path_nm": 120, "median_speed_km_per_s": 2.7, "median_lifetime_ps": 34, "percent_of_heat_capacity_that_carries_half_the_heat": 1.2}, "frequency_below_which_heat_is_carried_cm-1": {"50%": 63, "90%": 113}, "percent_of_heat_by_frequency_cm-1": {"0 to 40": 19, "40 to 60": 28, "60 to 80": 22, "80 to 100": 15, "100 to 120": 8, "120 to 140": 4, "over 140": 4}, "percent_of_heat_by_branch": {"1": 28, "2": 26, "3": 29, "4": 5, "5": 3, "6": 1, "7 to 36": 8}, "modes_that_carry_the_most_heat": [{"branch": 3, "at": "q = (1/9, 0, 1/9)", "equivalent_wavevectors": 4, "frequency_cm-1": 48, "speed_km_per_s": 5.2, "lifetime_ps": 110, "percent_of_heat": 3.0}, {"branch": 3, "at": "q = (0, 1/9, 1/9)", "equivalent_wavevectors": 4, "frequency_cm-1": 47, "speed_km_per_s": 5.1, "lifetime_ps": 100, "percent_of_heat": 2.7}, {"branch": 3, "at": "q = (1/9, 1/9, 0)", "equivalent_wavevectors": 4, "frequency_cm-1": 47, "speed_km_per_s": 5.2, "lifetime_ps": 93, "percent_of_heat": 2.5}, {"branch": 3, "at": "q = (1/9, 1/9, 1/9)", "equivalent_wavevectors": 8, "frequency_cm-1": 56, "speed_km_per_s": 4.9, "lifetime_ps": 46, "percent_of_heat": 2.0}, {"branch": 3, "at": "q = (1/9, 0, 0)", "equivalent_wavevectors": 2, "frequency_cm-1": 36, "speed_km_per_s": 5.7, "lifetime_ps": 100, "percent_of_heat": 1.9}, {"branch": 3, "at": "q = (0, 0, 1/9)", "equivalent_wavevectors": 2, "frequency_cm-1": 37, "speed_km_per_s": 5.8, "lifetime_ps": 80, "percent_of_heat": 1.6}, {"branch": 3, "at": "q = (0, 1/9, 0)", "equivalent_wavevectors": 2, "frequency_cm-1": 36, "speed_km_per_s": 5.7, "lifetime_ps": 65, "percent_of_heat": 1.2}, {"branch": 1, "at": "q = (1/9, 2/9, 1/9)", "equivalent_wavevectors": 8, "frequency_cm-1": 45, "speed_km_per_s": 2.9, "lifetime_ps": 85, "percent_of_heat": 1.1}], "heat_capacity_weighted_anharmonic_linewidth_percent_of_frequency": 0.42, "cubic_forces_at_classical_thermal_displacements_percent_of_harmonic": 15, "four_phonon_percent_of_heat_carrying_phonons_scattering": 3, "tunnelling_percent_of_conductivity": 0}, "structure": {"cell": {"a": 5.909, "b": 5.969, "c": 5.872}, "sites": [["Pd", "4a", 0.0041, 0.2496, 0], ["Ge", "4a", 0.1089, 0.367, 0.3905], ["S", "4a", 0.1153, 0.8616, 0.1113]], "relaxed_in": "r²SCAN", "starting_structure": "a calculated one, made by putting other elements into a structure from the Materials Project or the Crystallography Open Database and relaxing it with the learned potential PET-OMat"}, "ground_state": {"method": "r²SCAN", "program": "dft", "energy_above_hull_meV_per_atom": 0, "magnetic_order": "none"}, "notes_on_the_results": {"notes": ["The conductivity would be 3% higher without four-phonon scattering, and 1% lower in the relaxation-time approximation.", "Our own correction for the longest sound waves, which phono3py's mesh samples poorly, gives 10% of the conductivity.", "By the fitted force constants, the lowest optical mode at Γ is 110 cm⁻¹, moving the atoms mostly along c, with 49% of its kinetic energy on Pd and 42% on Ge; and the lowest mode of the waves that double the cell, at q = (0, 1/2, 0), is 66 cm⁻¹, moving the atoms mostly along c, with 46% of its kinetic energy on Ge and 45% on Pd. A mode can be low because its atoms are heavy, so these shares needn't show which atom is held most loosely.", "A separate calculation of its harmonic spectrum, by frozen waves, found no imaginary mode at its own wavevectors.", "The remaining notes are on the crystal's structure and ground state.", "In r²SCAN, a gap as narrow as this crystal's is often half the real one, or less."]}, "run_times": {"this_property": ["Drawing of randomly displaced supercells: 1 s on 4 vCPUs (AMD EPYC).", "r²SCAN single point, 122 runs: from 14 s (36 atoms, 24 k-points) to 1.9 min (60 atoms, 30 k-points) on 16 vCPUs, summing to 93 min.", "r²SCAN DFPT permittivity and Born charges with their ground state (12 atoms, 200 k-points, 648-point k-mesh for the density and further k-points of its own for the field's response): 2.0 min on 16 vCPUs (Intel Xeon).", "phono3py and FourPhonon, phonon Boltzmann transport with three-phonon scattering and randomly sampled four-phonon processes, after a fit of force constants to given forces (12 atoms, 729 three-phonon q-points): 4.0 min on 16 vCPUs (Intel Xeon).", "Together these used 26 vCPU-hours."]}}